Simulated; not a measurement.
{"formula": "Ti6Ru7Al16", "space_group": "Fm-3m", "property": "shifts of the vibrations at Γ with pressure", "method": {"name": "harmonic modes at Γ, from force constants by displacements in r²SCAN, in cells with 2% less and more volume, with the shape and atoms relaxed, in the same magnetic order", "program": "The DFT code, with our own scripts for the modes and their slopes", "known_error": "In our only test on a metal, Sb, the slope was nearly twice the measured one, while in 14 insulators without moments, half of 62 measured slopes, all under 10 cm⁻¹ per GPa, were met within 0.4."}, "notes": ["A Grüneisen parameter is −d ln ν/d ln V, and a slope is that times the frequency over the bulk modulus, both at zero pressure and 0 K.", "In our tests, two codes' Grüneisen parameters differed by up to 0.15 for lines above 170 cm⁻¹, and mostly by up to 0.4 for those from 90 to 150, and none under 90 was compared. For a line near 90 cm⁻¹ that pressure softens fast, they were −5.9 and −4.4.", "In our tests on 20 non-magnetic metals in r²SCAN, 1.5 times the k-points along each axis changed the highest line's Grüneisen parameter by 3% or less in 18, and by 10 and 14% in the other two.", "The magnetic order lowers the symmetry, and so splits some lines. Their means are given.", "The k-points can move a metal's low modes far: in our tests a denser mesh raised one by half in one metal, and made a large imaginary one real in another.", "The remaining notes are on the crystal's structure and ground state.", "r²SCAN can give a metal moments that are too large, or that the real one lacks, and can choose the wrong order."], "caution": "Some of these results are doubtful; see the notes after them.", "values": {"highest_mode_slope_cm-1_per_GPa": 4.9, "highest_mode_gruneisen_parameter": 1.85, "least_gruneisen_parameter_of_modes_from_50_cm-1": -0.2, "modes": [{"frequency_cm-1": 75, "symmetry": "T2u", "allowed_in": "neither Raman nor infrared", "gruneisen_parameter": 3.2, "slope_cm-1_per_GPa": 1.6, "kinetic_energy_and_motion": "Ru 75%, Al 16%"}, {"frequency_cm-1": 95, "symmetry": "T1u", "allowed_in": "infrared", "gruneisen_parameter": 1.5, "slope_cm-1_per_GPa": 1.0, "kinetic_energy_and_motion": "Ti 69%, Ru 21%"}, {"frequency_cm-1": 103, "symmetry": "Eg", "allowed_in": "Raman", "gruneisen_parameter": 0.1, "slope_cm-1_per_GPa": 0.1, "kinetic_energy_and_motion": "Ti 90%"}, {"frequency_cm-1": 109, "symmetry": "A1g", "allowed_in": "Raman", "gruneisen_parameter": -0.2, "slope_cm-1_per_GPa": -0.2, "kinetic_energy_and_motion": "Ti 91%"}, {"frequency_cm-1": 113, "symmetry": "T2g", "allowed_in": "Raman", "gruneisen_parameter": 1.9, "slope_cm-1_per_GPa": 1.4, "kinetic_energy_and_motion": "Ti 64%, Al 36%"}, {"frequency_cm-1": 113, "symmetry": "T2u", "allowed_in": "neither Raman nor infrared", "gruneisen_parameter": 2.2, "slope_cm-1_per_GPa": 1.7, "kinetic_energy_and_motion": "Ru 75%"}, {"frequency_cm-1": 129, "symmetry": "T1u", "allowed_in": "infrared", "gruneisen_parameter": 1.4, "slope_cm-1_per_GPa": 1.1, "kinetic_energy_and_motion": "Ru 72%, Al 16%"}, {"frequency_cm-1": 147, "symmetry": "T1u", "allowed_in": "infrared", "gruneisen_parameter": 1.9, "slope_cm-1_per_GPa": 1.8, "kinetic_energy_and_motion": "Ru 50%, Al 26%, Ti 25%"}, {"frequency_cm-1": 150, "symmetry": "Eu", "allowed_in": "neither Raman nor infrared", "gruneisen_parameter": 1.1, "slope_cm-1_per_GPa": 1.1, "kinetic_energy_and_motion": "Ru 82%, Al 18%"}, {"frequency_cm-1": 185, "symmetry": "T1g", "allowed_in": "neither Raman nor infrared", "gruneisen_parameter": 2.25, "slope_cm-1_per_GPa": 2.7, "kinetic_energy_and_motion": "Ti 87%"}, {"frequency_cm-1": 189, "symmetry": "A2u", "allowed_in": "neither Raman nor infrared", "gruneisen_parameter": 2.56, "slope_cm-1_per_GPa": 3.2, "kinetic_energy_and_motion": "Al 80%, Ru 20%"}, {"frequency_cm-1": 197, "symmetry": "T2u", "allowed_in": "neither Raman nor infrared", "gruneisen_parameter": 1.78, "slope_cm-1_per_GPa": 2.3, "kinetic_energy_and_motion": "Ti 68%, Ru 29%"}, {"frequency_cm-1": 203, "symmetry": "T1u", "allowed_in": "infrared", "gruneisen_parameter": 1.17, "slope_cm-1_per_GPa": 1.6, "kinetic_energy_and_motion": "Ru 77%, Ti 20%"}, {"frequency_cm-1": 214, "symmetry": "T1u", "allowed_in": "infrared", "gruneisen_parameter": 1.24, "slope_cm-1_per_GPa": 1.8, "kinetic_energy_and_motion": "Ru 87%"}, {"frequency_cm-1": 231, "symmetry": "A1g", "allowed_in": "Raman", "gruneisen_parameter": 1.92, "slope_cm-1_per_GPa": 2.9, "kinetic_energy_and_motion": "Al 91%"}, {"frequency_cm-1": 242, "symmetry": "A2u", "allowed_in": "neither Raman nor infrared", "gruneisen_parameter": 1.65, "slope_cm-1_per_GPa": 2.6, "kinetic_energy_and_motion": "Ru 79%, Al 21%"}, {"frequency_cm-1": 247, "symmetry": "T2g", "allowed_in": "Raman", "gruneisen_parameter": 1.73, "slope_cm-1_per_GPa": 2.8, "kinetic_energy_and_motion": "Al 79%, Ti 21%"}, {"frequency_cm-1": 252, "symmetry": "Eu", "allowed_in": "neither Raman nor infrared", "gruneisen_parameter": 1.15, "slope_cm-1_per_GPa": 1.9, "kinetic_energy_and_motion": "Al 100%"}, {"frequency_cm-1": 256, "symmetry": "T1u", "allowed_in": "infrared", "gruneisen_parameter": 1.67, "slope_cm-1_per_GPa": 2.8, "kinetic_energy_and_motion": "Al 56%, Ti 39%"}, {"frequency_cm-1": 260, "symmetry": "T1g", "allowed_in": "neither Raman nor infrared", "gruneisen_parameter": 1.03, "slope_cm-1_per_GPa": 1.8, "kinetic_energy_and_motion": "Al 94%"}, {"frequency_cm-1": 290, "symmetry": "T2g", "allowed_in": "Raman", "gruneisen_parameter": 1.37, "slope_cm-1_per_GPa": 2.6, "kinetic_energy_and_motion": "Al 99%"}, {"frequency_cm-1": 292, "symmetry": "T1u", "allowed_in": "infrared", "gruneisen_parameter": 1.23, "slope_cm-1_per_GPa": 2.4, "kinetic_energy_and_motion": "Al 84%"}, {"frequency_cm-1": 300, "symmetry": "Eg", "allowed_in": "Raman", "gruneisen_parameter": 1.15, "slope_cm-1_per_GPa": 2.3, "kinetic_energy_and_motion": "Al 90%"}, {"frequency_cm-1": 300, "symmetry": "T2u", "allowed_in": "neither Raman nor infrared", "gruneisen_parameter": 1.52, "slope_cm-1_per_GPa": 3.0, "kinetic_energy_and_motion": "Al 83%"}, {"frequency_cm-1": 318, "symmetry": "T2g", "allowed_in": "Raman", "gruneisen_parameter": 1.54, "slope_cm-1_per_GPa": 3.2, "kinetic_energy_and_motion": "Al 88%"}, {"frequency_cm-1": 319, "symmetry": "A2u", "allowed_in": "neither Raman nor infrared", "gruneisen_parameter": 1.9, "slope_cm-1_per_GPa": 4.0, "kinetic_energy_and_motion": "Al 99%"}, {"frequency_cm-1": 326, "symmetry": "T1u", "allowed_in": "infrared", "gruneisen_parameter": 2.01, "slope_cm-1_per_GPa": 4.3, "kinetic_energy_and_motion": "Al 79%, Ru 20%"}, {"frequency_cm-1": 366, "symmetry": "A1g", "allowed_in": "Raman", "gruneisen_parameter": 1.91, "slope_cm-1_per_GPa": 4.6, "kinetic_energy_and_motion": "Al 100%"}, {"frequency_cm-1": 378, "symmetry": "T1g", "allowed_in": "neither Raman nor infrared", "gruneisen_parameter": 1.49, "slope_cm-1_per_GPa": 3.7, "kinetic_energy_and_motion": "Al 93%"}, {"frequency_cm-1": 382, "symmetry": "Eg", "allowed_in": "Raman", "gruneisen_parameter": 1.57, "slope_cm-1_per_GPa": 3.9, "kinetic_energy_and_motion": "Al 100%"}, {"frequency_cm-1": 390, "symmetry": "Eu", "allowed_in": "neither Raman nor infrared", "gruneisen_parameter": 1.82, "slope_cm-1_per_GPa": 4.7, "kinetic_energy_and_motion": "Al 82%, Ru 18%"}, {"frequency_cm-1": 392, "symmetry": "T2u", "allowed_in": "neither Raman nor infrared", "gruneisen_parameter": 1.62, "slope_cm-1_per_GPa": 4.2, "kinetic_energy_and_motion": "Al 84%"}, {"frequency_cm-1": 397, "symmetry": "T2g", "allowed_in": "Raman", "gruneisen_parameter": 1.58, "slope_cm-1_per_GPa": 4.1, "kinetic_energy_and_motion": "Al 98%"}, {"frequency_cm-1": 401, "symmetry": "T1u", "allowed_in": "infrared", "gruneisen_parameter": 1.85, "slope_cm-1_per_GPa": 4.9, "kinetic_energy_and_motion": "Al 87%"}], "bulk_modulus_GPa": 152}, "structure": {"cell": {"a": 12.073}, "sites": [["Ti", "24e", 0.2905, 0, 0], ["Ru", "4a", 0, 0, 0], ["Ru", "24d", 0, 0.25, 0.25], ["Al", "32f", 0.12, 0.12, 0.12], ["Al", "32f", 0.3414, 0.3414, 0.3414]], "relaxed_in": "r²SCAN", "starting_structure": "a calculated one from the Materials Project"}, "ground_state": {"method": "r²SCAN", "program": "dft", "energy_above_hull_meV_per_atom": 97, "magnetic_order": "antiferromagnetic", "kind_of_order_is_decided_in_this_method": false}, "notes_on_the_results": {"notes": ["If it's really a metal, free electrons largely hide the infrared lines.", "Its harmonic spectrum, by frozen waves, has a mode of 50i cm⁻¹ at X, so the crystal may distort at 0 K, and all of this is for the undistorted structure. r²SCAN can invent an imaginary mode in a magnetic metal: in our test it gave a stable ferromagnet (hcp Co) a large one, in two programs.", "The remaining notes are on the crystal's structure and ground state.", "The magnetic order is undecided, since the lowest states are too close to rank with confidence.", "In its magnetic order, a distortion strains the crystal by up to 0.2% and shifts atoms by up to 0.01 Å, which is averaged out in the structure that is given."]}, "run_times": {"this_property": ["r²SCAN relaxation in a fixed cell, 5 runs (58 atoms, 96 k-points, spin-polarised): from 1.9 min (2 steps) to 3.3 min (3 steps) on 16 vCPUs, summing to 13 min.", "r²SCAN finite-difference Γ-point phonons with their ground state, 3 runs (58 atoms, 96 k-points, spin-polarised): 3.1 to 3.7 h each on 16 vCPUs (AMD EPYC), summing to 10 h.", "Together these used 166 vCPU-hours."]}}